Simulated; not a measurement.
{"formula": "LaTi2O5", "space_group": "Pmmn", "property": "electric field gradients and quadrupole couplings", "method": {"name": "r²SCAN+U (U = 1.4 eV on Ti)", "program": "dft", "known_error": "In our tests on 74 crystals, none a known magnet or with a U, 83 quadrupole couplings lay typically 10% from the measured ones, but small ones can be far off, and in four salts with nearly degenerate d orbitals Fe's Mössbauer splittings were mostly 1.6 to 3 times too large."}, "notes": ["The gradients are for atoms at rest. Vzz is the tensor's principal value of largest size. A coupling is the size of eQVzz/h, for the isotope's tabulated quadrupole moment Q (Stone, IAEA, INDC(NDS)-0833, 2021). A site's number counts its element's sites in the structure's order.", "The gradients are those of the magnetic state, whose order, uneven filling of the orbitals or slight distortion can give a site a gradient or an asymmetry that the structure's symmetry forbids. Where it makes a site's atoms differ, the largest is given. An NQR line leaves out the hyperfine field of that order, which would split it.", "The remaining notes are on the crystal's structure and ground state.", "r²SCAN+U can choose the wrong magnetic order, or give one to a crystal that really has none.", "A U can give moments to a compound with one d electron that really has none, as it does the metal SrVO₃, and VO₂, whose ions really pair."], "caution": "Some of these results are doubtful; see the notes after them.", "structure": {"origin_choice": 2, "cell": {"a": 3.753, "b": 11.694, "c": 4.918}, "sites": [["La", "2a", 0.25, 0.25, 0.1422], ["Ti", "4e", 0.25, 0.5931, 0.389], ["O", "2b", 0.25, 0.75, 0.5261], ["O", "4e", 0.25, 0.0783, 0.4719], ["O", "4e", 0.25, 0.6258, 0.0365]], "relaxed_in": "r²SCAN+U (U = 1.4 eV on Ti)", "starting_structure": "a calculated one from the Alexandria database"}, "values": {"sites": {"La": {"Vzz_1e21_V_per_m2": -18.8, "asymmetry": 0.82, "Vzz_axis": "along a", "isotope": "139La", "quadrupole_coupling_size_MHz": 93.5, "highest_NQR_line_MHz": 18.6}, "Ti": {"Vzz_1e21_V_per_m2": 4.87, "asymmetry": 0.46, "isotope": "49Ti", "quadrupole_coupling_size_MHz": 29.1, "highest_NQR_line_MHz": 6.1}, "O1": {"Vzz_1e21_V_per_m2": -1.28, "asymmetry": 0.81, "isotope": "17O", "quadrupole_coupling_size_MHz": 0.794, "highest_NQR_line_MHz": 0.217}, "O2": {"Vzz_1e21_V_per_m2": 1.08, "asymmetry": 0.83, "isotope": "17O", "quadrupole_coupling_size_MHz": 0.667, "highest_NQR_line_MHz": 0.181}, "O3": {"Vzz_1e21_V_per_m2": -1.33, "asymmetry": 0.51, "isotope": "17O", "quadrupole_coupling_size_MHz": 0.823, "highest_NQR_line_MHz": 0.236}}}, "ground_state": {"method": "r²SCAN+U", "program": "dft", "energy_above_hull_meV_per_atom": 78, "magnetic_order": "antiferromagnetic"}, "notes_on_the_results": {"notes": ["At Ti, O1, O2 and O3, a coarser mesh of k-points may change the gradient by up to a quarter, or by 0.04 × 10²¹ V/m² where it is small.", "Where the asymmetry is near 1, Vzz's sign and axis say little.", "The remaining notes are on the crystal's structure and ground state.", "The crystal lies 78 meV per atom above another structure of this formula, one built by analogy with a form of LaMn₂O₅, in space group Pba2.", "The electrons with a U may settle in several states, and this is the lowest that a search found in this cell.", "The crystal comes out as a metal with its U, which suits insulators: a U favours moments, and an order of charges or orbitals that would open a gap can be missed."]}, "run_times": {"this_property": ["r²SCAN+U single point with electric field gradients, 2 runs (32 atoms, spin-polarised): 45 s (144 k-points) and 64 s (252 k-points) on 16 vCPUs (AMD EPYC)."]}}